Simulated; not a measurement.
{"formula": "Sr2YGaS5", "space_group": "Cmc2_1", "property": "effective masses", "method": {"name": "r²SCAN without spin–orbit coupling or phonons, as the bare bands' conductivity masses, averaged over each edge's carriers at 300 K", "program": "The DFT code and BoltzTraP2 26.3.1", "known_error": "In our tests against HSE06 with spin–orbit coupling, r²SCAN's mean masses were 8% off for the electrons of 12 semiconductors and 13% off for the holes of nine, which were mostly too light."}, "notes": ["A carrier's mass is the harmonic mean over directions.", "The distance to the next band is the least at one k-point, among the states within 0.1 eV of the edge.", "The remaining notes are on the crystal's structure and ground state.", "The gap in r²SCAN is typically 20 to 30% too narrow, by our tests."], "values": {"electron_mass_mₑ": 0.37, "electron_masses_by_direction_mₑ": {"along a": 0.19, "along c": 0.51, "along b": 1.4}, "electron_density_of_states_mass_mₑ": 0.47, "effective_density_of_conduction_states_at_300_K_per_cm3": 8e+18, "conduction_bottom_at": "Γ", "distance_to_the_next_conduction_band_eV": 0.25, "hole_mass_mₑ": 1.2, "hole_masses_by_direction_mₑ": {"along b": 0.54, "along a": 2.5, "along c": 3.1}, "hole_density_of_states_mass_mₑ": 1.5, "effective_density_of_valence_states_at_300_K_per_cm3": 4.5e+19, "valence_top_at": "Γ", "distance_to_the_next_valence_band_eV": 0.0}, "structure": {"cell": {"a": 3.94, "b": 17.787, "c": 12.364}, "sites": [["Sr", "4a", 0, 0.1158, 0], ["Sr", "4a", 0, 0.126, 0.3568], ["Y", "4a", 0, 0.2069, 0.6545], ["Ga", "4a", 0, 0.4439, 0.2515], ["S", "4a", 0, 0.0438, 0.6482], ["S", "4a", 0, 0.2935, 0.0069], ["S", "4a", 0, 0.319, 0.3097], ["S", "4a", 0, 0.3542, 0.6755], ["S", "4a", 0, 0.4975, 0.9094]], "relaxed_in": "r²SCAN", "starting_structure": "a calculated one from the Alexandria database"}, "ground_state": {"method": "r²SCAN", "program": "dft", "energy_above_hull_meV_per_atom": 19, "magnetic_order": "none"}, "run_times": {"this_property": ["r²SCAN single point with band energies, 6 runs (18 atoms, 24 k-points): from 15 s (bands at 34 k-points) to 58 s (bands at 320 k-points) on 16 vCPUs (AMD EPYC), summing to 4.0 min.", "BoltzTraP2, band interpolation and Boltzmann transport (18 atoms, 11 bands, 454 irreducible k-points): 15 s on 4 vCPUs (AMD EPYC).", "Together these used 66 vCPU-minutes."]}}